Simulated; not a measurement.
{"formula": "CaNi4Si2", "space_group": "I4/mcm", "property": "relaxed structure and formation energy", "method": {"name": "r²SCAN", "program": "dft", "known_error": "On alloys and other crystals with few anions or none in our tests, it missed measured formation enthalpies by 0.05 eV per atom and volumes by 1.5% on average. Its competing phases and elements may have used any of our builds. Put on one zero, their energies agreed within 0.13 meV per atom in nine of ten, but about one magnetic run in fifty ended in another state."}, "notes": ["A learned potential took the relaxation's first steps, and DFT finished it. No distortion of lower symmetry was looked for, except any that an order of spins or orbitals brings, so the crystal may be unstable against one.", "The hull is built from a list of measured and predicted phases of these elements, in the same method. Most of those were relaxed by a learned potential and then loosely by DFT, which in a few left the potential's cell as it was.", "In our tests the cohesive energies of 22 transition metals missed by 0.4 eV per atom on average, and a compound carries its elements' errors in proportion.", "The states at the Fermi level are averaged over about 0.1 eV.", "The formation energy is relative to fcc Ca, ferromagnetic fcc Ni and diamond Si."], "structure": {"cell": {"a": 7.214, "c": 7.167}, "sites": [["Ca", "4a", 0, 0, 0.25], ["Ni", "16l", 0.1442, 0.6442, 0.1624], ["Si", "8h", 0.3481, 0.8481, 0]], "relaxed_in": "r²SCAN", "before_relaxation": {"source": "a calculated one, made by putting other elements into a structure from the Materials Project or the Crystallography Open Database and relaxing it with the learned potential PET-OMat", "space_group": "I4/mcm", "cell": {"a": 7.242, "c": 7.266}, "sites": [["Ca", "4a", 0, 0, 0.25], ["Ni", "16l", 0.1449, 0.6449, 0.1619], ["Si", "8h", 0.3487, 0.8487, 0]]}}, "values": {"formation_energy_eV_per_atom": -0.512, "energy_above_hull_meV_per_atom": 42, "cohesive_energy_eV_per_atom": 4.8, "band_gap_eV": 0.0, "states_at_fermi_level_per_eV_per_atom": 0.44, "unenhanced_sommerfeld_coefficient_mJ_per_K2_per_mol_of_atoms": 1.05, "density_g_per_cm3": 5.9, "volume_Å3_per_atom": 13.32, "magnetic_order": "none", "dimensions_of_bonding": 3, "is_polar": false, "nearest_neighbours_Å": {"Ni–Ni": 2.33, "Ni–Si": 2.38, "Ca–Ni": 2.84}, "neighbours": {"Ca": "8 Ni at 2.84 Å, 8 Si at 3.27 Å and 2 Ca at 3.58 Å", "Ni": "4 Ni (1 at 2.33, 2 at 2.43 and 1 at 2.50 Å), 4 Si (1 at 2.38, 1 at 2.42 and 2 at 2.43 Å) and 2 Ca at 2.84 Å", "Si": "8 Ni (2 at 2.38, 2 at 2.42 and 4 at 2.43 Å), 1 Si at 3.10 Å and 4 Ca at 3.27 Å"}, "lowest_mixture_of_other_formulas": [{"formula": "Ca2Ni7Si3", "space_group": "Cm", "share_of_atoms": 0.571, "formation_energy_eV_per_atom": -0.518, "structure_is_from": "our own calculations"}, {"formula": "CaNi5Si3", "space_group": "Cmcm", "share_of_atoms": 0.429, "formation_energy_eV_per_atom": -0.601, "structure_is_from": "Alexandria"}], "energy_above_that_mixture_meV_per_atom": 42}, "notes_on_the_results": {"notes": ["Another structure of this formula, one from Alexandria in space group P4_2/mnm, lies 1 meV per atom below the crystal, which counts as a tie, and has nearly the same volume.", "The relaxed crystal is itself among the listed phases, one built by analogy with a form of CaNi₄Sn₂.", "No lower state came from starting with parallel spins."]}, "run_times": {"relaxation_and_ground_state": ["The learned potential PET-OMat, first guess at the structure, which DFT may not use (14 atoms): 13 s on 4 vCPUs (Intel Xeon).", "r²SCAN single point, 5 runs (14 atoms): from 7 s (192 k-points, light settings) to 16 s (8×8×8 k-mesh) on 4 vCPUs, summing to 62 s.", "r²SCAN relaxation, 2 runs (14 atoms): 43 s (192 k-points, 7 steps) and 72 s (8×8×8 k-mesh, 5 steps) on 4 vCPUs (Intel Xeon).", "r²SCAN single point with band energies (14 atoms, 256 k-points, bands at 146 k-points): 21 s on 4 vCPUs (AMD EPYC 9R45).", "Together these used 14 vCPU-minutes."]}}